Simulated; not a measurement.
{"formula": "La6YAl2", "space_group": "C2/m", "property": "magnetic ground state among collinear orders", "method": {"name": "r²SCAN", "program": "dft", "known_error": "On metals with no moment on V to Ni or in an f shell in our tests, it told rightly whether a magnet has a net moment or is an antiferromagnet in 4 of 7, gave moments to 7 of 18 that have no magnetic order, and made weak magnets' moments several times too large. Its competing phases and elements may have used any of our builds. Put on one zero, their energies agreed within 0.13 meV per atom in nine of ten, but about one magnetic run in fifty ended in another state."}, "notes": ["The moments are spins alone, and a site's is that within a sphere whose radius is about 0.4 of its atom's shortest bond.", "A label such as La1 counts that element's sites, in the structure's order."], "caution": "Some of these results are doubtful; see the notes after them.", "structure": {"cell": {"a": 13.381, "b": 3.853, "c": 12.123, "beta": 108.16}, "sites": [["La", "4i", 0.0338, 0, 0.3287], ["La", "4i", 0.3049, 0, 0.3957], ["La", "4i", 0.3199, 0, 0.1243], ["Y", "2a", 0, 0, 0], ["Al", "4i", 0.3548, 0, 0.8182]], "relaxed_in": "r²SCAN", "starting_structure": "a calculated one from the Alexandria database"}, "values": {"magnetic_order": "antiferromagnetic", "kind_of_order_is_decided_in_this_method": false, "net_moment_μB_per_formula_unit": 0.0, "site_moments_μB": {"La1": [0.12, -0.12], "La2": [0.18, -0.18], "La3": [0.04, -0.04], "Y": [0.1, -0.1]}, "list_of_orders": [{"order": "the ground state's order (spins opposed in all of the La2–La2 pairs at 3.78 Å and none at 3.83 Å)", "energy_meV_per_magnetic_atom": -3.3}, {"order": "spins opposed in all of the La3–La3 pairs at 3.56 Å, all of the La2–La2 pairs at 3.78 Å and none at 3.83 Å", "energy_meV_per_magnetic_atom": 0.0}, {"order": "weak moments (0.1 μB on La)", "energy_meV_per_magnetic_atom": 0}]}, "ground_state": {"method": "r²SCAN", "program": "dft", "energy_above_hull_meV_per_atom": 46}, "notes_on_the_results": {"notes": ["By their coarse meshes of k-points, the list's energies can be several meV off.", "The magnetic order is undecided, since the lowest states are too close to rank with confidence. One of them has a net moment of 0.5 μB per formula unit, and the values are for another. Spins are parallel out to 3.46 Å, and opposed in all of the La2–La2 pairs at 3.82 Å and in none of the La1–La1 pairs at 3.85 Å. DFT often gives a metal weak moments that the real one lacks, so this one's may not be real.", "This is the lowest state found from 12 collinear starts. The list's distances and energies, per magnetic atom, are from rougher runs with fewer k-points, on the structure relaxed from parallel spins. With the two compared states relaxed and with the full k-points, this state lies 3.8 meV per magnetic atom below the state with weak moments. The list leaves out the state without moments, which lies at +9.2. The atoms that count as magnetic here are 2/3 of the La and all of the Y."]}}